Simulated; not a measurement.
{"formula": "Ca2SnBr6", "space_group": "R-3m", "property": "spin–orbit splittings at the band edges", "method": {"name": "r²SCAN with spin–orbit coupling", "program": "dft", "known_error": "In our tests on 11 semiconductors with no atom heavier than tellurium, r²SCAN's split-off energies were typically 5% under the measured ones (in Carrier and Wei, arXiv:cond-mat/0403409), while its gaps are usually too narrow, and its spin splittings have had only one test against measurement (Sakano et al., arXiv:1205.3005)."}, "notes": ["The bands, and so the gap, were made self-consistent with spin–orbit coupling, with no atom moved.", "The crystal has an inversion, which with time reversal keeps every level twofold, so no band's spins are split.", "Coordinates of k are in the reciprocal axes of the conventional cell.", "The remaining notes are on the crystal's structure and ground state.", "The gap of a halide in r²SCAN+rVV10 is typically 25 to 35% too narrow, by our tests."], "values": {"r²SCAN_gap_without_the_coupling_eV": 2.59, "r²SCAN_gap_with_the_coupling_eV": 2.53, "valence_top_at": "near k = (0.33, 0.33, 0)", "conduction_bottom_at": "zone-boundary point k = (0, 0, 1.5)", "valence_spin_splitting_meV": 0, "valence_spin_splitting_coefficient_α_eV_Å": 0, "conduction_spin_splitting_meV": 0, "conduction_spin_splitting_coefficient_α_eV_Å": 0}, "structure": {"cell": {"a": 4.246, "c": 56.583}, "sites": [["Ca", "6c", 0, 0, 0.445], ["Sn", "3a", 0, 0, 0], ["Br", "6c", 0, 0, 0.0843], ["Br", "6c", 0, 0, 0.1943], ["Br", "6c", 0, 0, 0.3032]], "relaxed_in": "r²SCAN+rVV10", "starting_structure": "a calculated one, made by putting other elements into a structure from the Materials Project or the Crystallography Open Database and relaxing it with the learned potential PET-OMat"}, "ground_state": {"method": "r²SCAN+rVV10", "program": "dft", "energy_above_hull_meV_per_atom": 19, "magnetic_order": "none"}, "notes_on_the_results": {"notes": ["Without the coupling, neither edge is a threefold level that lies clear of the other bands, so no split-off energy is given."]}, "run_times": {"this_property": ["r²SCAN single point, 2 runs (9 atoms): 6 s (49 k-points) and 7 s (169 k-points) on 4 vCPUs (Intel Xeon).", "r²SCAN single point with band energies, 3 runs (9 atoms, 49 k-points): from 4 s (bands at 8 k-points) to 14 s (bands at 19 k-points) on 4 vCPUs, summing to 29 s.", "r²SCAN+SOC single point with band energies (9 atoms, 49 k-points, with a search for the band edges over many further k-points): 10 s on 16 vCPUs (Intel Xeon).", "Together these used 5.5 vCPU-minutes."]}}